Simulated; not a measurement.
{"formula": "LiNbO3", "space_group": "R3c", "property": "electric field gradients and quadrupole couplings", "method": {"name": "r²SCAN", "program": "dft", "known_error": "In our tests on 74 crystals, 83 quadrupole couplings of various elements lay typically 10% from the measured ones, and within 25% four times in five, though small ones can be far off."}, "notes": ["The gradients are for atoms at rest. Vzz is the tensor's principal value of largest size. A coupling is the size of eQVzz/h, for the isotope's tabulated quadrupole moment Q (Stone, IAEA, INDC(NDS)-0833, 2021).", "The remaining notes are on the crystal's structure and ground state.", "In a wide-gap oxide of Ti, V, Nb, Ta, Mo or W, the gap in r²SCAN is typically 0 to 15% below the measured edge of absorption, by our tests."], "caution": "Some of these results are doubtful; see the notes after them.", "structure": {"cell": {"a": 5.138, "c": 13.885}, "sites": [["Li", "6a", 0, 0, 0], ["Nb", "6a", 0, 0, 0.218], ["O", "18b", 0.0448, 0.3436, 0.281]], "relaxed_in": "r²SCAN", "starting_structure": "a measured one from the Crystallography Open Database"}, "values": {"sites": {"Li": {"Vzz_1e21_V_per_m2": 0.057, "asymmetry": 0.0, "isotope": "7Li", "quadrupole_coupling_size_MHz": 0.055, "highest_NQR_line_MHz": 0.028}, "Nb": {"Vzz_1e21_V_per_m2": 3.25, "asymmetry": 0.0, "Vzz_axis": "along c", "isotope": "93Nb", "quadrupole_coupling_size_MHz": 25.2, "highest_NQR_line_MHz": 4.2}, "O": {"Vzz_1e21_V_per_m2": 2.04, "asymmetry": 0.91, "isotope": "17O", "quadrupole_coupling_size_MHz": 1.26, "highest_NQR_line_MHz": 0.339}}}, "measured": ["The measured quadrupole coupling of its Li atoms is 0.0552 MHz, for ⁷Li (quoted by Lynch, thesis, 2017).", "The measured quadrupole coupling of its Nb atoms is 22.02 MHz, for ⁹³Nb (quoted by Lynch, thesis, 2017)."], "ground_state": {"method": "r²SCAN", "program": "dft", "energy_above_hull_meV_per_atom": 0, "magnetic_order": "none"}, "notes_on_the_results": {"notes": ["By Löwdin's projections, Nb's d orbitals hold 3.04 electrons, and dxy + dx²−y² − (dxz + dyz)/2 − dz² is +0.03, with z along the axis of Vzz. These counts move charge from anions to cations, so they compare only between sites with like neighbours, and to about 0.03 electron. A positive imbalance makes Vzz more positive, but uneven p orbitals, which aren't counted, often outweigh it.", "Where the asymmetry is near 1, Vzz's sign and axis say little."]}, "run_times": {"this_property": ["r²SCAN single point with electric field gradients (10 atoms, 432 k-points): 5 s on 4 vCPUs (AMD EPYC).", "r²SCAN single point (10 atoms, 432 k-points): 6 s on 4 vCPUs (AMD EPYC).", "Together these used 44 vCPU-seconds."]}}